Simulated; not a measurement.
{"formula": "Ag2CdSnS4", "space_group": "Pm", "property": "Mössbauer parameters", "of": {"nucleus": "119Sn"}, "method": {"name": "r²SCAN+rVV10", "program": "dft", "known_error": "In our tests its isomer shifts missed 27 measured ones by 0.12 mm/s on average, and its splittings were typically a quarter off, and too large for tin(II)."}, "notes": ["The parameters are for atoms at rest. Velocities are for the γ ray of 23.87 keV. The splitting has the sign of eQVzz, for the excited level's tabulated quadrupole moment Q of −132 mb (Stone, IAEA, INDC(NDS)-0833, 2021).", "The isomer shift is against CaSnO₃ or SnO₂, from the density at the nucleus by a straight line that is fitted to the measured shifts of 27 sites. How well it ranks similar crystals hasn't been tested.", "Spin–orbit coupling is left out, which can move the gradients at and beside Sn. In our tests it moved some heavy elements' by next to nothing, and Bi's in Bi₂Se₃ by over half.", "The remaining notes are on the crystal's structure and ground state.", "r²SCAN+rVV10 puts Cu's and Ag's filled d levels too high, so such a compound's gap is typically 0.6 to 1.1 eV too narrow, and can close."], "caution": "The crystal's structure or ground state is in some doubt; see the notes after the results.", "structure": {"cell": {"a": 6.756, "b": 3.995, "c": 7.219, "beta": 90.7}, "sites": [["Ag", "1a", 0, 0, 0], ["Ag", "1a", 0.491, 0, 0.6425], ["Cd", "1b", 0.031, 0.5, 0.5037], ["Sn", "1b", 0.5033, 0.5, 0.1746], ["S", "1a", 0.1285, 0, 0.6801], ["S", "1a", 0.626, 0, -0.0035], ["S", "1b", 0.1512, 0.5, 0.17], ["S", "1b", 0.6471, 0.5, 0.4773]], "relaxed_in": "r²SCAN+rVV10", "starting_structure": "a calculated one from the Materials Project"}, "values": {"sites": {"Sn": {"isomer_shift_mm_per_s": 1.52, "quadrupole_splitting_mm_per_s": 0.98, "Vzz_1e21_V_per_m2": -11.6, "asymmetry": 0.36, "Vzz_axis": "at 32° to its shortest bond (to S)"}}}, "ground_state": {"method": "r²SCAN+rVV10", "program": "dft", "energy_above_hull_meV_per_atom": 74, "magnetic_order": "none"}, "notes_on_the_results": {"notes": ["By Löwdin's projections, Sn's valence shell holds 1.22 s and 1.93 p electrons, of which the p orbital along the axis of Vzz holds 0.66 electrons, and the two across it 0.63 each on average. These counts move charge from anions to cations, so they compare only between sites with like neighbours, and to about 0.03 electron. In our tests an imbalance of under 0.2 electron followed the gradient poorly. In a few test crystals an s electron was worth about +3.6 mm/s of shift, and a p electron −0.4.", "The remaining notes are on the crystal's structure and ground state.", "Another structure of this formula, one from OQMD in space group Pc, lies 68 meV per atom below the crystal."]}, "run_times": {"this_property": ["r²SCAN+rVV10 single point with electric field gradients, 2 runs (8 atoms): 27 s (960 k-points) and 42 s (2,016 k-points) on 16 vCPUs (AMD EPYC).", "r²SCAN+rVV10 single point (8 atoms, 450 k-points): 23 s on 16 vCPUs (AMD EPYC).", "Together these used 25 vCPU-minutes."]}}